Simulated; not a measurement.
{"series": "Rh(111) | about 7.5 N atoms per nm² | another conductor", "what_changes": "that conductor, and with it the match of the lattices", "about": "These values are gathered from the members' own records, and the series may have further members that aren't given here. A pair of members is compared in the methods that have both. The methods disagree on it if two put it in opposite orders, each by more than any stated margin, and it's otherwise too close to tell if one is within that margin. Signs are counted likewise. A percentage is null where the mean size is within the margin. Agreement between methods doesn't show that they're right.", "quantities": [{"quantity": "the specific resistance at 300 K, in fΩ m²", "methods_and_checks": ["Landauer transmission at zero bias between perfect leads, by plane-wave DFT, with every method on one structure. The value is 1/G − (1/G₁ + 1/G₂)/2, where G₁ and G₂ are the ballistic conductances of the two leads alone. A join with foreign atoms is in the lowest form that was found with the conductors' faces free to rearrange, and not as a process would leave it. Leads of one conductor are aligned or twinned, so their clean join has no ordinary grain boundary and little or no resistance, whereas two conductors' has its own. Its values can differ twofold between nearly tied forms, or between repeats. This method missed its lab check. On sharp joins of 27 pairs of elemental metals, the main method differed from the resistances measured in cold, mostly sputtered multilayers by a factor of 1.8 on average, with 16 too high, and several off by over threefold. A magnet counted by a quarter of the sum of its two spins' resistances. Without the 4 pairs that mix most in those samples the mean factor was 1.6. Where two pairs' measurements differ by over 75%, it ordered them rightly 83% of the time. Through a layer of h-BN it was many orders of magnitude under the one measurement, whose transferred sheet may not have been in clean contact. We found no usable measurement for a conducting liner, a residue or a compound's join."], "members": [{"member": "Rh(111)", "note": "It has 7.1 per nm². From the bottom up, the repeat's layers of atoms around the N are 9 Rh / 9 Rh / 2 N / 2 N / 9 Rh / 9 Rh, with 2.3, 1.0, 0.7, 1.0 and 2.3 Å between their mean heights. The plane there that the fewest bonds between the leads' atoms cross has 19% as many as in the lower crystal, counting a bond as fading from 2.77 to 3.09 Å. Other forms, in r²SCAN: 0.619 (0.00 J/m² higher) and 0.639 (0.02 J/m² higher).", "r²SCAN": 0.581, "PBEsol": 0.563, "LAK": 0.598}, {"member": "Ru(0001)", "note": "It has 7.1 per nm². 9:9 cells of Ru:Rh, with their closest rows 0° apart and strains of up to 0.3%. From the bottom up, the repeat's layers of atoms around the N are 9 Ru / 9 Ru / 3 N / 1 N / 9 Rh / 9 Rh, with 2.2, 1.0, 0.7, 0.9 and 2.3 Å between their mean heights. The plane there that the fewest bonds between the leads' atoms cross has 33% as many as in the lower crystal, counting a bond as fading from 2.77 to 3.09 Å. Other forms, in r²SCAN: 0.85 (0.02 J/m² higher) and 0.778 (0.04 J/m² higher).", "r²SCAN": 0.852, "PBEsol": 0.825, "LAK": 0.889}], "agreement": {"margin": 0.02, "all methods": {"on_each_member's_sign": {"agree": 2, "disagree": 0}, "on_each_pair's_order": {"agree": 1, "disagree": 0}}, "PBEsol against r²SCAN": {"on_each_member's_sign": {"agree": 2, "disagree": 0}, "on_each_pair's_order": {"agree": 1, "disagree": 0}, "mean_difference": -0.0225, "mean_absolute_difference_as_percent_of_the_mean_size": 3.1, "mean_absolute_difference_in_changes_between_members_as_percent_of_their_mean_size": 3.3}, "LAK against r²SCAN": {"on_each_member's_sign": {"agree": 2, "disagree": 0}, "on_each_pair's_order": {"agree": 1, "disagree": 0}, "mean_difference": 0.027, "mean_absolute_difference_as_percent_of_the_mean_size": 3.8, "mean_absolute_difference_in_changes_between_members_as_percent_of_their_mean_size": 7.4}}}, {"quantity": "the least work of separation that was found, with the foreign atoms free to take either face, in J/m²", "methods_and_checks": ["Plane-wave DFT, at 0 K, with the other methods as single points. A join with foreign atoms is in the lowest form that was found with the conductors' faces free to rearrange, and not as a process would leave it. Leads of one conductor are aligned or twinned, so their clean join has no ordinary grain boundary and little or no resistance, whereas two conductors' has its own. Its values can differ twofold between nearly tied forms, or between repeats. The work of separation is the least that was found for a cut at the join, with the foreign atoms free to take any place on either face, so a fast crack may need more. The leads' atoms only relax after each such move, though that can rebuild a face. None comes from or goes to the bulk on parting, so the faces keep any vacancies of the join. Works of adhesion missed our lab check, on 12 similar pairs, nearly all with Cu. Clean cells at 0 K differed from the measurements, most of which were made hot, by 99% of their size on average (10 too high)."], "members": [{"member": "Rh(111)", "note": "It has 7.1 per nm². From the bottom up, the repeat's layers of atoms around the N are 9 Rh / 9 Rh / 2 N / 2 N / 9 Rh / 9 Rh, with 2.3, 1.0, 0.7, 1.0 and 2.3 Å between their mean heights. The plane there that the fewest bonds between the leads' atoms cross has 19% as many as in the lower crystal, counting a bond as fading from 2.77 to 3.09 Å.", "r²SCAN": 2.48, "PBEsol": 2.62, "RPBE": 1.64}, {"member": "Ru(0001)", "note": "It has 7.1 per nm². 9:9 cells of Ru:Rh, with their closest rows 0° apart and strains of up to 0.3%. From the bottom up, the repeat's layers of atoms around the N are 9 Ru / 9 Ru / 3 N / 1 N / 9 Rh / 9 Rh, with 2.2, 1.0, 0.7, 0.9 and 2.3 Å between their mean heights. The plane there that the fewest bonds between the leads' atoms cross has 33% as many as in the lower crystal, counting a bond as fading from 2.77 to 3.09 Å.", "r²SCAN": 2.87, "PBEsol": 3.09, "RPBE": 2.05}], "agreement": {"margin": 0.05, "all methods": {"on_each_member's_sign": {"agree": 2, "disagree": 0}, "on_each_pair's_order": {"agree": 1, "disagree": 0}}, "PBEsol against r²SCAN": {"on_each_member's_sign": {"agree": 2, "disagree": 0}, "on_each_pair's_order": {"agree": 1, "disagree": 0}, "mean_difference": 0.18, "mean_absolute_difference_as_percent_of_the_mean_size": 6.7, "mean_absolute_difference_in_changes_between_members_as_percent_of_their_mean_size": 20.5}, "RPBE against r²SCAN": {"on_each_member's_sign": {"agree": 2, "disagree": 0}, "on_each_pair's_order": {"agree": 1, "disagree": 0}, "mean_difference": -0.83, "mean_absolute_difference_as_percent_of_the_mean_size": 31.0, "mean_absolute_difference_in_changes_between_members_as_percent_of_their_mean_size": 5.1}}}]}